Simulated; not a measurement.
{"property": "migration barrier of a dopant or an impurity", "host": "GaN", "host_structure": "wurtzite", "guest": "B", "defect": "interstitial B", "charge": 1, "unpaired_electrons": 0, "choice_of_charge": "A rough first look in r²SCAN tried the charges +3, +1 and −1. This one was taken as the lowest of those over part of the gap. It needn't be the stable one at a given Fermi level.", "definition": "The highest point of the lowest path that was found on which the guest can travel without end in at least one direction, counted from the defect's lowest form (a form is a relaxed local minimum), at a fixed charge and spin. As for diffusion in equilibrium, the path needn't pass through that form, though a guest that starts there has to get out of it first. The guest may take a host atom's site while that atom stays beside it (within 3.3 Å for the lowest form, unless the path has a lower one, and about 4.7 Å on the way, or 0.3 Å more in the larger cell). It leaves out the energy to form the defect, and any trapping at others.", "method": "Plane-wave PAW DFT in our DFT code, on the host's r²SCAN lattice, with the supercell fixed and all atoms free. Forms were relaxed from many starts and joined by climbing-image elastic bands, in r²SCAN at 420 eV, in 96 sites with one mean-value k-point. The search then went on from its low forms and hops in 300 sites with one mean-value k-point. In all it took 136 relaxations and 122 bands in r²SCAN. r²SCAN's barrier is from single points on the deciding structures, at 520 eV with 2×2×2 k-points. HSE06's adds to each of those the change from r²SCAN to HSE06 in the 96-site cell, where both relaxed the forms and the bands. HSE06 had no search of its own. The barrier has no spin polarisation. Single points at 420 eV, with the searches' k-points, then tested the lowest form and the highest saddle against r²SCAN's triplet and, if that lay under 2.5 eV above, against a start with opposite spins. Warnings about magnetism can come from those. A charged cell has a uniform background, and no correction, which would nearly cancel in a barrier. There is no zero-point, thermal, spin–orbit or added dispersion term.", "known_errors": "Against measured barriers of interstitials, r²SCAN missed 13 in covalent semiconductors, mostly silicon, by 0.11 eV on average (at worst 0.75 too low); 5 of H, Li and He in TiO₂, SnO₂ and In₂O₃ by 0.42 eV on average (at worst 1.15 too low); and 10 loosely measured ones, most in nitrides, by 0.43 eV on average (at worst 1.15 too low). HSE06 did about as well. None was of a halogen or in HfO₂, ZrO₂ or Al₂O₃, and a measured barrier can include trapping or be along a harder direction. The search can miss a lower form or path. A second one, with other random starts and twice the effort, moved 3 of 97 barriers by over 0.1 eV. VASP, on the same structures, came within 0.02 eV of 18 r²SCAN barriers of closed-shell defects in hosts with a gap, on average, and 0.11 at worst.", "migration_barrier_eV": {"r2SCAN": 1.42, "HSE06": 1.33}, "r2SCAN_barrier_is_for_travel": "within the (0 0 1) plane", "directions": {"about": "These are r²SCAN's as relaxed, and those by extent count from form A. Directions and planes are in the conventional cell, and stand for their equivalents, which together may span more dimensions than one path does. All but the lowest had a lighter search, and so are upper bounds.", "r2SCAN_barriers_by_extent_of_travel_eV": {"within the (0 0 1) plane": 1.42, "in all three dimensions": 1.83}}, "path": {"about": "Structures and energies here are r²SCAN's as relaxed, before the final single points, and energies count from form A. A letter stands for all of a form's copies by symmetry, and a hop may be taken either way. Up to five of the lowest forms are listed, with those on the path. Other atoms than those named may lie well off their sites.", "forms": {"A": {"r2SCAN_energy_eV": 0.0, "is": "B 0.4 Å from a site of N, with a displaced N atom 1.3 Å from it. Nearest to the guest are 1 N at 1.27 Å and 1 Ga at 1.93 Å."}, "B": {"r2SCAN_energy_eV": 0.12, "is": "B 0.5 Å from a site of N, with a displaced N atom 1.3 Å from it. Nearest to the guest are 1 N at 1.27 Å and 1 Ga at 1.93 Å."}, "C": {"r2SCAN_energy_eV": 0.71, "is": "B between the sites. Nearest to the guest are 2 N at 1.32 to 1.33 Å."}, "D": {"r2SCAN_energy_eV": 0.78, "is": "B between the sites. Nearest to the guest are 2 N at 1.41 to 1.56 Å and 1 Ga at 1.92 Å."}, "E": {"r2SCAN_energy_eV": 1.02, "is": "B 0.9 Å from a site of Ga, with a displaced Ga atom 1.9 Å from it. Nearest to the guest are 2 N at 1.47 to 1.50 Å and 1 Ga at 1.88 Å."}, "F": {"r2SCAN_energy_eV": 1.07, "is": "B between the sites. Nearest to the guest are 2 N at 1.42 to 1.59 Å and 1 Ga at 2.00 Å."}}, "hops": [{"hop": 1, "between": ["B", "A"], "largest_moves": "N by 1.3 Å and B by 0.8 Å", "r2SCAN_energies_along_it_eV": [0.12, 0.36, 0.44, 0.25, 0.0]}, {"hop": 2, "between": ["B", "F"], "largest_moves": "B by 2.1 Å and N by 1.1 Å", "r2SCAN_energies_along_it_eV": [0.12, 0.43, 1.11, 1.2, 1.42, 1.28, 1.07], "is_the_highest": true}, {"hop": 3, "between": ["B", "F"], "largest_moves": "B by 1.1 Å", "r2SCAN_energies_along_it_eV": [0.12, 0.29, 0.67, 1.13, 1.07]}], "a_sequence_of_hops_that_repeats": [1, 2, 3, 1], "at_the_highest_saddle": "Nearest to the guest are 2 N at 1.54 Å."}, "r2SCAN_as_relaxed_by_sites_in_the_supercell_eV": {"96": 1.42, "300": 1.42, "96, for the larger cell's form and saddle": 1.42}, "structures": {"about": "The cells are the host's r²SCAN ones. The atoms are those within 4.5 Å of the guest, in Å from it, as r²SCAN relaxed them. The saddle needn't lie beside the lowest form.", "space_group": "P6_3mc (186)", "conventional_cell_ang": [[3.183, 0.0, 0.0], [-1.591, 2.757, 0.0], [0.0, 0.0, 5.183]], "supercell_ang": [[0.0, 0.0, 15.55], [15.915, 0.0, 0.0], [-7.957, 13.783, 0.0]], "lowest_form": ["B 0.00 0.00 0.00", "N 1.02 0.59 -0.49", "Ga -1.58 -0.91 0.66", "Ga 2.21 -0.78 0.53", "Ga 0.43 2.31 0.53", "Ga 0.43 0.25 -2.42", "N -1.31 -2.64 -0.13", "N -2.94 0.19 -0.13", "N -1.32 -0.76 2.56", "N -1.22 -0.70 -2.73", "Ga 0.32 0.19 3.07", "N 1.94 -0.71 2.43", "N 0.35 2.04 2.43", "N 1.94 -2.54 -0.16", "N -1.23 2.96 -0.16", "Ga 0.34 -3.47 0.51", "Ga -1.24 -2.55 -2.09", "Ga -2.84 2.03 0.51", "Ga -2.83 0.21 -2.09", "N 2.01 -0.73 -2.81", "N 0.37 2.11 -2.81", "N 3.67 0.22 -0.15", "N 2.02 3.08 -0.15", "Ga 1.95 -2.55 -2.12", "Ga -1.24 2.97 -2.12", "Ga 3.57 2.07 0.49", "Ga 3.57 0.21 -2.11", "Ga 1.97 2.99 -2.11", "N 0.34 -3.46 2.46", "N -2.83 2.03 2.46", "Ga -1.26 -2.60 3.14", "Ga -2.89 0.21 3.14", "N 0.35 -3.46 -2.73", "N -2.82 2.04 -2.73", "Ga 1.94 -2.56 3.09", "Ga -1.25 2.96 3.09"], "highest_saddle": ["B 0.00 0.00 0.00", "N -0.25 -1.39 0.62", "N 1.08 0.93 0.61", "Ga -0.36 -1.54 -1.56", "Ga 1.17 1.09 -1.55", "Ga 1.48 -0.84 1.47", "N -2.03 1.18 0.65", "Ga -2.05 -0.65 1.29", "Ga -1.83 1.07 -1.34", "Ga -0.46 2.11 1.28", "N 1.33 -0.76 -2.15", "N -2.01 -0.73 -2.10", "N -0.36 2.12 -2.10", "N 2.90 -1.67 0.57", "Ga 2.87 -1.64 -1.41", "N 1.28 -0.73 3.32", "Ga -0.34 -3.45 1.22", "Ga 2.83 2.03 1.22", "N -1.95 -0.70 3.20", "N -0.36 2.05 3.20", "N -3.54 -1.61 0.56", "N -0.36 3.88 0.56", "N -0.35 -3.43 -2.01", "N 2.80 2.03 -2.01", "Ga -3.56 -1.63 -1.41", "Ga -0.36 3.91 -1.40", "Ga -0.37 -1.62 3.85", "Ga 1.23 1.15 3.85", "Ga 1.27 -0.72 -4.07", "Ga -3.62 2.10 1.24", "Ga -1.98 1.15 3.83"]}, "warnings_in_any_run_including_those_set_aside": {"cutoff_below_recommended": "The cutoff of 420 eV is below the recommended 500 eV.", "lost_moment": "An atom or the cell lost its initial magnetic moment.", "changed_spin": "The magnetic moment of an atom or the cell changed by 0.1 Bohr magnetons between two SCF runs.", "neb_end_point": "The last end point has a residual force of 0.0726 eV/Å, so the barrier from this end point is underestimated.", "barrier_in_doubt": "The path is highest at an end point, so it has no barrier, to the accuracy of force_tolerance."}, "run_times": ["a first look at one charge, with several r²SCAN relaxations side by side, in our DFT code (97 atoms): 411 s on 16 vCPUs (AMD EPYC).", "a stretch of the search, which is many r²SCAN relaxations and elastic bands, in our DFT code, 6 runs (97 to 301 atoms): 819 to 6,924 s each on 16 vCPUs (AMD EPYC).", "r²SCAN single point, in our DFT code, 2 runs (97 atoms): 21 to 22 s each on 16 vCPUs (AMD EPYC).", "r²SCAN single point, at the higher cutoff and on the finer mesh, in our DFT code, 4 runs (301 atoms): 399 to 424 s each on 16 vCPUs (AMD EPYC).", "relaxations in r²SCAN and then in HSE06, in our DFT code, 2 runs (97 atoms): 85 to 92 s each on 16 vCPUs (AMD EPYC).", "elastic bands in r²SCAN and then in HSE06, with their ends' relaxations, in our DFT code, 2 runs (97 atoms): 463 to 822 s each on 16 vCPUs (AMD EPYC).", "HSE06 single point, in our DFT code (97 atoms): 70 s on 16 vCPUs (AMD EPYC).", "r²SCAN single points that test a closed shell against spin-polarised states, in our DFT code (301 atoms): 1,016 s on 16 vCPUs (AMD EPYC).", "r²SCAN and HSE06 single points that test a closed shell against spin-polarised states, in our DFT code, 2 runs (97 atoms): 250 to 253 s each on 16 vCPUs (AMD EPYC)."]}